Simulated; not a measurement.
{"formula": "Zr3NiSb7", "space_group": "Pnma", "property": "Bader charges", "method": {"name": "r²SCAN, with Bader's analysis of the density", "program": "our DFT code", "known_error": "In our tests on over 100 crystals, our DFT code's and VASP's mean charges of an element differed by 0.01 e in the median, and by about 0.3 e at most, in perchlorates, where our DFT code's match a calculation with all the electrons."}, "notes": ["Sites are numbered by element in the order of the structure's list, and are given only where an element's atoms differ by 0.05 e or more.", "A Bader charge is not an oxidation state: in a salt it's usually smaller, and in an alloy it also counts how the atoms share the space.", "Our own script averages the atoms' charges, and gives any maximum of the density on a bond between two like atoms of a non-metal or metalloid to those atoms.", "Electrons between the atoms, as in an electride, count as an atom's unless the density has a maximum there.", "The values leave out spin–orbit coupling."], "values": {"mean_charges_e": {"Zr": 1.45, "Ni": -0.28, "Sb": -0.58}, "charges_of_unlike_sites_e": {"Zr1": 1.45, "Zr2": 1.42, "Zr3": 1.47, "Sb1": -0.34, "Sb2": -0.69, "Sb3": -0.66, "Sb4": -0.65, "Sb5": -0.92, "Sb6": -0.41, "Sb7": -0.4}, "mean_basin_volumes_Å3": {"Zr": 15.5, "Ni": 14.3, "Sb": 27.2}}, "structure": {"cell": {"a": 17.617, "b": 3.953, "c": 14.439}, "sites": [["Zr", "4c", 0.1077, 0.25, 0.0896], ["Zr", "4c", 0.1294, 0.25, 0.5291], ["Zr", "4c", 0.1533, 0.25, 0.8089], ["Ni", "4c", 0.0619, 0.25, 0.3112], ["Sb", "4c", 0.209, 0.25, 0.3136], ["Sb", "4c", 0.2528, 0.25, 0.9779], ["Sb", "4c", 0.272, 0.25, 0.6449], ["Sb", "4c", 0.4098, 0.25, 0.175], ["Sb", "4c", 0.4294, 0.25, 0.439], ["Sb", "4c", 0.4626, 0.25, 0.9229], ["Sb", "4c", 0.4782, 0.25, 0.7028]], "relaxed_in": "r²SCAN", "starting_structure": "a measured one from the Crystallography Open Database"}, "ground_state": {"method": "r²SCAN", "program": "our DFT code", "energy_above_hull_meV_per_atom": 14, "magnetic_order": "none"}, "run_times": {"this_property": ["Our DFT code, r²SCAN single point with Bader charges (44 atoms, 108 k-points): 2.1 min on 16 vCPUs (AMD EPYC)."]}}